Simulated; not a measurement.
{"defect": "a vacancy of Si", "passivant": "4 H", "place": "3.2 Å into the 4H-SiC from interface 1, the Si face, (0001), of 4H-SiC under SiO₂", "stack": "SiO₂ on the polar faces of 4H-SiC", "series": ["H at one Si vacancy (at Si146, a vacancy of Si) in a stack of SiO₂ on the polar faces of 4H-SiC, by the number of passivating atoms"], "model": "The clean cell has 282 atoms and is 11.1 × 11.1 Å in the plane. It repeats 15 Å of 4H-SiC and 11 Å of amorphous SiO₂, with no vacuum. In the plane the 4H-SiC has r²SCAN's lattice constant (a = 3.078 Å). The film is one small, fully bonded network of about 2.2 g/cm³, which stands in for the glass. Interface 1 has 11 Si–O bonds to the film, with one C adatom on three Si. Interface 2 has eight C–Si and three C–O bonds to the film. The cell is one of 48 networks that were annealed by switching bonds under a model of springs, with eight H atoms on chosen sorts of site. The learned potential PET-MAD relaxed the lowest, and r²SCAN chose among eight for a low energy, a clean gap, a small field in the channel and a usual density. The cell was aged until 47 anneals and pushes with PET-MAD proposed nothing that r²SCAN put 0.01 eV lower. r²SCAN then relaxed its atoms and its period. A real interface has many local structures, and this is only one.", "method": "Plane-wave PAW DFT in our DFT code, with waves that fade out about a cutoff of 510 eV and end at 561, the one k-point (¼, ¼, ¼) and 0.01 eV of Gaussian smearing. The meta-GGA r²SCAN and the screened hybrid HSE06 each relaxed all the atoms, at a fixed lattice. The learned potential PET-MAD, which knows no charge, relaxed 80 starts of the bare defect and 56 with the passivant, and proposed their forms. Rough neutral single points, and then the relaxed states' orbitals, suggested which charges could be stable with the Fermi level between about -0.2 and 3.4 eV on HSE06's scale below. No charge past ±4 was tried, nor past ±2 in a cell that differs from the clean one only by an O atom or an added H. r²SCAN relaxed the likeliest forms, and any that were built by rule, with the charge +4, +2, +1, 0, −1, −2, −3 or −4 when bare and +2, +1 or 0 with the passivant. In each charge that the bare defect or the passivated one held, it also relaxed any new form among the lowest two that another learned potential found from those forms and 32 or more distortions. For the bare and the passivated defect that search had two rounds, whose starts and forms are counted together, repeats included. The second had more and other distortions, and handed up to twice as many forms to r²SCAN. HSE06 relaxed the lowest of them, and further starts. Each charge's lowest state was then solved again with a free spin and a search for lower electronic states. A charge counts only if it stays at the defect, and its periodic images are removed by this study's own solution of Komsa and Pasquarello's model for layered dielectrics. The single points are only of the charges that HSE06 holds. So small a cell can't show a shallow level. A layer's band edges are calculated apart, in the same functional on a k-mesh, and lined up by the potential at its inner atoms. They are the bulk material's, and lack a thin layer's confinement, though a monolayer's are those of the lone sheet. A crystal's have r²SCAN's shift from spin–orbit coupling, which nothing else has, and a glass's lie in the tails of its bands. No energy has vibrations or temperature.", "known_errors": "Against 10 measured activation energies of H₂'s reaction with dangling bonds and of the H's loss, with zero-point terms, HSE06 was 0.35 eV off on average (16% of their size). That missed our marks, but beat predicting no change between like cases. The others' mean misses were: HISS 0.36 eV (17%), r²SCAN 0.39 eV (18%). At the Si and Ge of a channel, its barriers counted from H₂ in the gas were on average 0.33 eV too low (21%), and its energies to free an H atom 0.48 eV too high (18%). Some of the measured barriers count from H₂ dissolved in the oxide, which could move that first error by 0.1 eV (6%) either way. Those are all in Si, SiGe, SiC or SiO₂, and no other material's, passivant's or step's energy was checked. r²SCAN's anharmonic X–H stretches were on average 2.6% from 12 measured ones, some of them on free surfaces. That failed our check, as it did no better between like cases than predicting no change. Against 10 measured levels of dangling bonds at Si and SiC under SiO₂, HSE06 was 0.58 eV off on average (28% of the gap). That failed our check, as it did no better between like cases than predicting no change. On Si its +1/0 levels were on average 0.31 eV too low (28%), and its 0/−1 levels 0.13 eV too high (12%). On SiC those of a C adatom over a second-layer C, which may not be the measured centre, were 2.01 eV too high (62%). On the hollow site, which was tried afterwards, its +1/0 level was 0.43 eV too low (13%), and its 0/−1 level 0.92 eV too high (28%). Against 46 measured levels of main-group defects in bulk crystals, placed in the middle of such stacks' channels, HSE06 gave a value for 43, and was 0.13 eV off on average (7% of the gap). That missed our marks, but beat predicting no change between like cases. Against 24 measured levels of transition metals placed likewise, HSE06 was 0.18 eV off on average (13% of the gap). That passed our check. Against 9 measured levels in insulators, which are less surely assigned, HSE06 gave a value for 7, and was 0.54 eV off on average (8% of the insulator's calculated gap), mostly too low. That missed our marks, but beat predicting no change between like cases. Against 36 measured valence offsets at insulators, HSE06 was 0.73 eV off on average (36% of their size), mostly too low. That missed our marks, but beat predicting no change between like cases. HSE06's isotropic hyperfine couplings were a median of 22% from 9 measured ones. That missed our marks, but beat predicting no change between like cases. This stack's HSE06 barrier for holes from 4H-SiC into amorphous SiO₂, at its (0001) face, is 0.64 eV (23%) under the median of 4 laboratories' measurements, which span 1.1 eV. This stack's HSE06 barrier for electrons from the valence edge of 4H-SiC into amorphous SiO₂, at its (0001) face, is 0.72 eV (12%) under one laboratory's measurement. A 4×4 k-mesh moved r²SCAN's formation energies of seven defects by up to 0.03 eV (about 1%) in a stack on Si that is 12 Å wide, and a Si vacancy's by 0.18 eV (about 5%) in one of 11 Å. The search for forms had one round unless the method says two, and it can miss a lower one, above all in a glass. After one round, a harder search put some charge over 0.1 eV lower in r²SCAN in 18 of 70 random defects, by 0.55 eV on average (19% of those formation energies) and up to 1.3. After two, a third round did so in 8 of 50 others, by 0.47 eV on average (23% of those formation energies) and up to 1.0. A state with fewer than two unpaired electrons had our DFT code's light search for lower electronic states, and its standard one lowered none of 180 such states. In 139 defects, VASP's r²SCAN levels on the same structures differed by 0.02 eV on average (0.8% of the first layer's HSE06 gap). In 73 cases drawn at random, a wider search from another seed found a passivated form over 0.1 eV lower in r²SCAN for 21, by up to 3.44 eV (74% of its binding energy). In 69 cases, VASP's r²SCAN binding energy on the same structures differed by 0.03 eV on average (0.5%).", "notes": ["The lone interstitial: In HSE06's charge +1 it brings the new bonds Si87–H283 and C102–H283. In HSE06's charge −1 it brings the new bonds Si76–H283, Si81–H283, Si87–H283 and Si116–H283.", "Bare: In HSE06's charge +2, +1 and 0 a neighbouring C has moved into the vacant site and left its own, which makes another defect. So a level between such a charge and another joins two different defects.", "Bare: In charge 0 the atoms ended in different forms in HSE06 and r²SCAN, so part of their difference is one of structure.", "Bare: At a level outside the gap of 4H-SiC, one of the two charges would in time give its carrier to those bands. It stays at the defect here, since this thin cell's gap is wider or its own atoms hold it.", "Bare: In r²SCAN charge 0 has another spin than in HSE06.", "With the passivant: Other charges were tried only in r²SCAN, which gave none that HSE06 took up. This cell can't show a shallow level."], "conventions": "Edges, levels and orbitals count from each functional's own valence edge of 4H-SiC, where that layer comes nearest to the bare defect, though a lone interstitial inside that layer counts from the edge at its own place. A built-in field makes that edge vary with depth, which moves any energy that changes the charge. A binding energy is what it takes to remove the passivant, and a reaction energy is negative where passivation gives energy off. An energy at an edge or at mid-gap has the Fermi level there in 4H-SiC, and each defect in its lowest held charge. Atoms keep their numbers in the clean stack, added ones follow those, and z runs across the layers. Each near atom is at its periodic image nearest the defect, so a bond may cross the cell's edge. An IAO charge is an atom's charge in our DFT code's intrinsic atomic orbitals.", "band_edges_eV": {"HSE06": {"4H-SiC": {"valence": 0.0, "conduction": 3.13}, "amorphous SiO₂": {"valence": -2.13, "conduction": 5.34}}, "HISS": {"4H-SiC": {"valence": 0.0, "conduction": 3.67}, "amorphous SiO₂": {"valence": -2.51, "conduction": 6.03}}, "TASK": {"4H-SiC": {"valence": 0.0, "conduction": 2.96}, "amorphous SiO₂": {"valence": -1.97, "conduction": 6.53}}, "r²SCAN": {"4H-SiC": {"valence": 0.0, "conduction": 2.6}, "amorphous SiO₂": {"valence": -1.72, "conduction": 4.64}}, "G₀W₀ from HSE06, in the bulk crystal, on HSE06's scale, with no like correction to the defect's levels": {"known_error": "G₀W₀'s edges aren't shown to be better than the hybrids'. It has no vertex terms or vibrations, its gap of Si is 1.41 eV, or 26% over the 1.12 measured at room temperature, and a start from r²SCAN made seven crystals' gaps 6 to 15% narrower.", "4H-SiC": {"valence": -0.68, "conduction": 3.01}}}, "binding_energy_eV": {"against 4 free H atoms": {"with both in charge 0": {"HSE06": 16.24, "HISS": 17.05, "r²SCAN": 16.22}, "at the valence edge": {"HSE06": 12.79, "HISS": 13.0, "r²SCAN": 13.83}, "at mid-gap": {"HSE06": 15.51, "HISS": 16.16, "r²SCAN": 15.75}, "at the conduction edge": {"HSE06": 13.14, "HISS": 13.05, "r²SCAN": 13.35}}, "against 4 separate atoms of interstitial H, as found at one place 7.0 Å into the 4H-SiC": {"at the valence edge, where HSE06 gives that the charge +1": {"HSE06": 6.09, "r²SCAN": 8.45}, "at mid-gap, where HSE06 gives that the charge +1": {"HSE06": 15.08, "r²SCAN": 15.58}, "at the conduction edge, where HSE06 gives that the charge −1": {"HSE06": 8.26, "r²SCAN": 8.71}}}, "reaction_energy_at_mid-gap_eV": {"exchanging atoms with H₂ molecules": {"HSE06": -6.45, "HISS": -7.11, "r²SCAN": -6.41}}, "effect on the gap of 4H-SiC": {"bare, it has a deep level in the gap; with the passivant, it is neutral across the gap": ["HSE06", "HISS", "r²SCAN"]}, "lowest_held_charges_as_the_Fermi_level_rises_through_that_gap": {"bare": {"HSE06": ["+2", "+1", "−1", "−2", "−3"], "HISS": ["+2", "+1", "−1", "−2", "−3"], "TASK": ["+2", "+1", "−1", "−2", "−3", "−4"], "r²SCAN": ["+2", "+1", "−1", "−2", "−3"]}, "passivated": {"HSE06": ["0"], "HISS": ["0"], "r²SCAN": ["0"]}}, "charge_transition_levels_eV": {"bare": {"+2/+1": {"HSE06": 1.16, "HISS": 1.32, "TASK": 0.89, "r²SCAN": 0.78}, "+1/0, which are never the lowest together in HSE06": {"HSE06": 2.29, "HISS": 2.73, "TASK": 1.9, "r²SCAN": 1.6}, "+1/−1": {"HSE06": 1.87, "HISS": 2.01, "TASK": 1.16, "r²SCAN": 1.22}, "0/−1, which are never the lowest together in HSE06": {"HSE06": 1.45, "HISS": 1.29, "TASK": 0.41, "r²SCAN": 0.83}, "−1/−2": {"HSE06": 2.12, "HISS": 2.62, "TASK": 1.68, "r²SCAN": 1.72}, "−2/−3": {"HSE06": 2.75, "HISS": 3.11, "TASK": 2.4, "r²SCAN": 2.39}, "−3/−4": {"HSE06": 3.25, "HISS": 3.73, "TASK": 2.94, "r²SCAN": 2.89}}, "passivated": "No deep level was found."}, "agreement_of_the_functionals": {"spread_of_the_binding_energy_at_mid-gap": "0.65 eV, or 4% of HSE06's binding energy", "all_give_the_reaction_with_the_elements_one_sign": true, "all_give_one_effect_on_the_gap": true}, "bare_at_mid-gap_in_HSE06": [{"charge": "+1", "net_spin_moment_mu_B": 1, "atoms": [{"atom": "C132", "bonds_angstrom": {"C130": 1.569, "Si147": 1.916, "Si149": 1.928, "Si117": 1.947}, "bond_angles_degrees": [100.8, 101.8, 105.9, 107.1, 119.4, 120.5], "iao_charge": -0.75, "iao_charge_in_the_clean_stack": -1.06}, {"atom": "C130", "bonds_angstrom": {"C132": 1.569, "C128": 1.577, "C161": 1.59}, "bond_angles_degrees": [117.6, 119.3, 119.8], "iao_charge": -0.04, "iao_charge_in_the_clean_stack": -1.06}, {"atom": "C128", "bonds_angstrom": {"C130": 1.577, "Si141": 1.919, "Si140": 1.932, "Si113": 1.952}, "bond_angles_degrees": [102.1, 102.4, 105.0, 105.6, 119.6, 120.5], "iao_charge": -0.75, "iao_charge_in_the_clean_stack": -1.06}, {"atom": "C161", "bonds_angstrom": {"C130": 1.59, "Si173": 1.899, "Si174": 1.923, "Si177": 1.935}, "bond_angles_degrees": [102.9, 103.1, 107.0, 110.3, 116.5, 116.7], "iao_charge": -0.79, "iao_charge_in_the_clean_stack": -1.08}, {"atom": "Si115", "bonds_angstrom": {"C103": 1.863, "C98": 1.864, "C101": 1.874}, "bond_angles_degrees": [109.2, 109.4, 112.2], "iao_charge": 0.84, "iao_charge_in_the_clean_stack": 1.05}, {"atom": "Si143", "bonds_angstrom": {"C129": 1.844, "C158": 1.853, "C127": 1.867}, "bond_angles_degrees": [106.8, 111.2, 113.5], "iao_charge": 0.9, "iao_charge_in_the_clean_stack": 1.07}, {"atom": "Si148", "bonds_angstrom": {"C134": 1.853, "C163": 1.868, "C135": 1.871}, "bond_angles_degrees": [107.0, 110.8, 113.7], "iao_charge": 0.89, "iao_charge_in_the_clean_stack": 1.07}], "distances_across_the_defect_angstrom": {"C132–C130": 1.57, "C130–C128": 1.58, "C130–C161": 1.59, "C132–C128": 2.69, "C132–C161": 2.73, "C128–C161": 2.73}, "new_bonds_angstrom": {"C128–C130": 1.58, "C130–C132": 1.57, "C130–C161": 1.59}, "broken_bonds_angstrom": {"Si115–C130": 3.6, "C130–Si143": 3.56, "C130–Si148": 3.54}, "largest_move_of_a_host_atom_angstrom": {"within 5 Å": 2.39, "beyond": 0.16}, "hirshfeld_spins": {"C130": 0.48}, "hyperfine_couplings_MHz": [{"atom": "C130", "isotope": "C-13", "isotropic": 123.2, "principal_values": [59.0, 59.1, 251.6]}, {"atom": "Si174", "isotope": "Si-29", "isotropic": -94.2, "principal_values": [-102.7, -90.1, -89.7]}, {"atom": "Si147", "isotope": "Si-29", "isotropic": -78.7, "principal_values": [-87.8, -74.9, -73.4]}, {"atom": "C161", "isotope": "C-13", "isotropic": -22.3, "principal_values": [-25.5, -23.8, -17.6]}], "localised_orbitals": [{"eV": 0.85, "spin": "up", "filling": 1.0, "share_on_the_near_atoms": 0.78, "largest_shares": {"C130": 0.35, "C132": 0.07, "C128": 0.07, "C161": 0.06}}, {"eV": 2.51, "spin": "down", "filling": 0.0, "share_on_the_near_atoms": 0.56, "largest_shares": {"Si115": 0.21, "Si148": 0.09, "Si143": 0.08, "C130": 0.06}}, {"eV": 2.56, "spin": "up", "filling": 0.0, "share_on_the_near_atoms": 0.53, "largest_shares": {"Si115": 0.22, "Si143": 0.12, "Si148": 0.11, "C101": 0.04}}, {"eV": 2.68, "spin": "up", "filling": 0.0, "share_on_the_near_atoms": 0.51, "largest_shares": {"Si148": 0.2, "Si143": 0.2, "Si115": 0.06, "C127": 0.05}}], "included_correction_for_periodic_images_eV": 0.08}], "passivated_in_HSE06": [{"charge": "0", "net_spin_moment_mu_B": 0, "atoms": [{"atom": "H283", "bonds_angstrom": {"C132": 1.077}, "iao_charge": 0.15}, {"atom": "H284", "bonds_angstrom": {"C130": 1.077}, "iao_charge": 0.15}, {"atom": "H285", "bonds_angstrom": {"C128": 1.078}, "iao_charge": 0.15}, {"atom": "H286", "bonds_angstrom": {"C161": 1.09}, "iao_charge": 0.16}, {"atom": "C132", "bonds_angstrom": {"H283": 1.077, "Si149": 1.864, "Si147": 1.866, "Si117": 1.883}, "bond_angles_degrees": [104.4, 104.6, 105.8, 113.0, 113.6, 114.2], "iao_charge": -0.98, "iao_charge_in_the_clean_stack": -1.06}, {"atom": "C130", "bonds_angstrom": {"H284": 1.077, "Si143": 1.856, "Si148": 1.857, "Si115": 1.873}, "bond_angles_degrees": [104.0, 105.6, 107.7, 112.7, 113.0, 113.0], "iao_charge": -0.99, "iao_charge_in_the_clean_stack": -1.06}, {"atom": "C128", "bonds_angstrom": {"H285": 1.078, "Si141": 1.862, "Si140": 1.862, "Si113": 1.88}, "bond_angles_degrees": [104.3, 104.4, 107.4, 112.7, 113.4, 113.7], "iao_charge": -0.98, "iao_charge_in_the_clean_stack": -1.06}, {"atom": "C161", "bonds_angstrom": {"H286": 1.09, "Si173": 1.856, "Si177": 1.867, "Si174": 1.875}, "bond_angles_degrees": [97.9, 100.6, 104.8, 113.8, 114.7, 120.7], "iao_charge": -1.01, "iao_charge_in_the_clean_stack": -1.08}], "distances_across_the_defect_angstrom": {"C132–C128": 3.34, "C130–C128": 3.35, "C132–C130": 3.36, "C132–C161": 3.49, "C128–C161": 3.54, "C130–C161": 3.54}, "new_bonds_angstrom": {"C128–H285": 1.08, "C130–H284": 1.08, "C132–H283": 1.08, "C161–H286": 1.09}, "largest_move_of_a_host_atom_angstrom": {"within 5 Å": 0.3, "beyond": 0.11}, "included_correction_for_periodic_images_eV": 0.0, "near_atoms_angstrom": {"H283": [0.22, 0.86, -0.38], "H285": [-0.91, -0.27, -0.34], "H284": [0.65, -0.69, -0.37], "H286": [0.05, 0.11, 1.11], "C132": [0.44, 1.86, -0.73], "C128": [-1.87, -0.55, -0.74], "C130": [1.38, -1.37, -0.77], "C161": [0.02, 0.0, 2.2], "Si173": [-0.36, -1.8, 2.47], "Si149": [2.14, 2.22, -0.05], "Si147": [-0.9, 2.95, -0.01], "Si148": [3.01, -0.79, -0.1], "Si140": [-2.16, -2.26, -0.05], "Si141": [-3.05, 0.73, -0.07], "Si117": [0.41, 1.73, -2.6], "Si143": [0.88, -3.03, -0.11], "Si177": [1.79, 0.46, 2.56], "Si113": [-1.74, -0.52, -2.61], "Si174": [-1.38, 1.17, 2.63], "Si115": [1.28, -1.27, -2.64], "C101": [-0.02, -0.01, -3.21], "C164": [2.12, 2.2, 1.85], "C163": [3.0, -0.8, 1.81], "C162": [-0.89, 2.91, 1.92], "C158": [0.91, -2.99, 1.78]}}], "hydrogen's_vibrations_in_r²SCAN": {"charge": "0", "stretches_with_only_that_bond's_atoms_moving_per_cm": [{"bond": "C161–H286", "length_angstrom": 1.091, "with_H": {"harmonic": 3110, "anharmonic_fundamental": 2998}, "with_D": {"harmonic": 2283, "anharmonic_fundamental": 2223}}], "harmonic_modes_of_its_H_with_all_other_atoms_held_per_cm": [675, 734, 740, 899, 911, 931, 944, 949, 3009, 3101, 3104, 3163], "their_zero_point_energy_eV": {"H": 1.188, "D": 0.84}}, "charges_tried_and_not_held_with_the_passivant": {"r²SCAN": {"+2": "a hole lay in the stack's own filled states, wholly or in part", "+1": "a hole lay in the stack's own filled states, wholly or in part"}}, "run_times": ["r²SCAN relaxation in our DFT code, 60 runs (281 to 285 atoms): 46 to 524 s each on 16 vCPUs (AMD EPYC, Intel Xeon).", "search of the defect's forms with the learned potential PET-MAD, 6 runs (281 to 285 atoms): 382 to 938 s each on 16 vCPUs (AMD EPYC, Intel Xeon).", "r²SCAN single point with a search for lower states in our DFT code, 12 runs (281 to 285 atoms): 85 to 473 s each on 16 vCPUs (AMD EPYC).", "r²SCAN rough single points on the proposed forms in our DFT code, 15 runs (281 to 285 atoms): 31 to 120 s each on 16 vCPUs (AMD EPYC).", "relaxations with a learned potential, and not DFT, 22 runs (281 to 285 atoms): 7 to 13 s each on one shared H100.", "HSE06 relaxation in our DFT code, 17 runs (281 to 285 atoms): 197 to 579 s each on 16 vCPUs (AMD EPYC).", "HSE06 single point with a search for lower states in our DFT code, 10 runs (281 to 283 atoms): 28 to 129 s each on one H200.", "HSE06 relaxation in our DFT code, 2 runs (281 to 283 atoms): 19 to 26 s each on one H100.", "HSE06 single point with a search for lower states in our DFT code (281 atoms): 32 s on one H100.", "HISS single point with a search for lower states in our DFT code, 6 runs (281 to 282 atoms): 47 to 110 s each on one H200.", "HISS single point with a search for lower states in our DFT code, 3 runs (281 to 285 atoms): 51 to 98 s each on one H100.", "TASK single point with a search for lower states in our DFT code, 8 runs (281 to 282 atoms): 84 to 530 s each on 16 vCPUs (AMD EPYC).", "HSE06 single point with a search for lower states in our DFT code (285 atoms): 583 s on 32 vCPUs (AMD EPYC).", "r²SCAN displacements of hydrogen in our DFT code (285 atoms): 478 s on 16 vCPUs (AMD EPYC)."]}